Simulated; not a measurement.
{"formula": "Na2NiOsO6", "space_group": "P2_1/c", "property": "magnetic ordering temperature, exchange couplings and magnons", "method": {"name": "r²SCAN linear response, with a classical Monte Carlo", "program": "The DFT code and UppASD 6.0.2"}, "notes": ["The spins are turned slightly, with all the electrons free to relax, and the energy is mapped on E = −Σ J e·e over pairs of unit vectors, so a positive J favours parallel spins.", "The response leaves out the U with which the crystal was relaxed.", "The Curie–Weiss temperature is much rougher than an ordering temperature, and can have the wrong sign where couplings compete.", "A coupling's neighbours are the number of such pairs that an atom of its first site has, on average.", "With the same couplings, quantum spins S would have mean-field and Curie–Weiss temperatures (S + 1)/S times as large as these classical ones.", "The values leave out spin–orbit coupling.", "The remaining notes are on the crystal's structure and ground state.", "In our tests on oxides of divalent Mn or Ni, the gap in r²SCAN with a U was mostly too narrow, by up to 1.8 eV.", "With spin–orbit coupling a gap in r²SCAN+U is usually too narrow, so it needn't be nearer the real one than the gap without.", "r²SCAN+U can choose the wrong magnetic order, or give one to a crystal that really has none."], "caution": "Some of these results are doubtful; see the notes after them.", "values": {"neel_temperature_K": 122, "mean_field_temperature_K": 161, "curie_weiss_temperature_K": -191, "model_keeps_the_order": true, "magnon_bandwidth_meV": 47, "fastest_magnon_speed_km_per_s": 31, "mean_spins_with_what_they_induce_μB": {"Ni": 1.94}, "chief_couplings": [{"pair": "Ni–Ni", "distance_Å": 5.3, "neighbours": 2, "spins": "opposed", "J_meV": -1.13}, {"pair": "Ni–Ni", "distance_Å": 5.35, "neighbours": 8, "spins": "half opposed", "J_meV": -0.72}, {"pair": "Ni–Ni", "distance_Å": 5.39, "neighbours": 2, "spins": "parallel", "J_meV": -0.34}, {"pair": "Ni–Ni", "distance_Å": 7.56, "neighbours": 6, "spins": "opposed", "J_meV": -6.82}]}, "structure": {"cell": {"a": 5.304, "b": 5.389, "c": 9.231, "beta": 125.03}, "sites": [["Na", "4e", 0.2405, 0.0409, 0.7493], ["Ni", "2a", 0, 0, 0], ["Os", "2d", 0.5, 0, 0.5], ["O", "4e", 0.1817, 0.1962, 0.4621], ["O", "4e", 0.2671, 0.72, 0.46], ["O", "4e", 0.3385, 0.0163, 0.2621]], "relaxed_in": "r²SCAN+U (U = 2.4 eV on Ni)", "starting_structure": "a calculated one from the Open Quantum Materials Database"}, "ground_state": {"method": "r²SCAN+U", "program": "dft", "energy_above_hull_meV_per_atom": 8, "magnetic_order": "antiferromagnetic"}, "notes_on_the_results": {"notes": ["In this calculation it is an insulator.", "All of one atom's couplings add up to: Ni +41.6 meV. In such a sum each counts as positive where it favours this order. The model fades them out between 7 and 14 Å, and each sum is of the faded ones, though the chief couplings are given whole. In the model, parallel spins lie 46 meV per spin above this order, with the structure held.", "This order isn't quite stable in the model, but cooling it in UppASD finds nothing that is lower by a thousandth of its energy.", "The magnons are from linear spin-wave theory without anisotropy. The lowest branch's long waves travel at up to 26 km/s. Another branch, with little or no gap, reaches 31 km/s, by the same theory in our own scripts. The second is taken as the magnons' speed.", "The response is on a k-mesh of 72 points, with a smearing of 0.05 eV.", "For Cr, Mn, Fe and Ni, r²SCAN's couplings are usually too strong (judging by Alaei et al., arXiv:2504.15764). Classical spins order too low, which partly hides that in the temperature.", "The remaining notes are on the crystal's structure and ground state.", "The ground state's band edges weren't searched for again with spin–orbit coupling, so its gap with that may be too wide."]}, "run_times": {"this_property": ["r²SCAN single point (40 atoms, 32 k-points, spin-polarised, light settings): 17 s on 16 vCPUs (Intel Xeon).", "r²SCAN single point with exchange couplings (40 atoms, 72 k-points, spin-polarised): 7.7 min on 16 vCPUs (Intel Xeon).", "UppASD, classical Heisenberg Monte Carlo temperature scan with the model's ground state and spin waves (4 spins and 172 couplings per cell, supercells of some thousands of spins): 2.3 min on 2 vCPUs (AMD EPYC).", "Together these used 2.2 vCPU-hours."]}}